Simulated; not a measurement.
{"formula": "MgZr3Pd4", "space_group": "I4/mmm", "property": "electric field gradients and quadrupole couplings", "method": {"name": "r²SCAN", "program": "our DFT code", "known_error": "In our tests on 74 crystals, none a known magnet or with a U, 83 quadrupole couplings lay typically 10% from the measured ones, but small ones can be far off, and in four salts with nearly degenerate d orbitals Fe's Mössbauer splittings were mostly 1.6 to 3 times too large."}, "notes": ["The gradients are for atoms at rest. Vzz is the tensor's principal value of largest size. A coupling is the size of eQVzz/h, for the isotope's tabulated quadrupole moment Q (Stone, IAEA, INDC(NDS)-0833, 2021). A site's number counts its element's sites in the structure's order.", "The gradient at Pd is what is left of large parts that cancel. In our repeats of gradients over 0.3 × 10²¹ V/m² that passed our other checks, our DFT code's and VASP's sizes differed by over a quarter at 3 of 36 sites of Pd and 12 of 55 of Pt.", "The gradients are those of the magnetic state, whose order, uneven filling of the orbitals or slight distortion can give a site a gradient or an asymmetry that the structure's symmetry forbids. Where it makes a site's atoms differ, the largest is given. An NQR line leaves out the hyperfine field of that order, which would split it."], "caution": "Some of these results are doubtful; see the notes after them.", "values": {"sites": {"Mg": {"Vzz_1e21_V_per_m2": 0.31, "asymmetry": 0.0, "Vzz_axis": "along c", "isotope": "25Mg", "quadrupole_coupling_size_MHz": 1.51, "highest_NQR_line_MHz": 0.454}, "Zr1": {"Vzz_1e21_V_per_m2": null}, "Zr2": {"Vzz_1e21_V_per_m2": -2.15, "asymmetry": 0.0, "isotope": "91Zr", "quadrupole_coupling_size_MHz": 9.15, "highest_NQR_line_MHz": 2.74}, "Pd": {"Vzz_1e21_V_per_m2": 1.15, "asymmetry": 0.8, "isotope": "105Pd", "quadrupole_coupling_size_MHz": 18.4, "highest_NQR_line_MHz": 5.03}}}, "structure": {"cell": {"a": 4.507, "c": 14.111}, "sites": [["Mg", "2a", 0, 0, 0], ["Zr", "2b", 0, 0, 0.5], ["Zr", "4e", 0, 0, 0.2411], ["Pd", "8g", 0, 0.5, 0.1169]], "relaxed_in": "r²SCAN", "starting_structure": "a calculated one from the Alexandria database"}, "ground_state": {"method": "r²SCAN", "program": "our DFT code", "energy_above_hull_meV_per_atom": 65, "magnetic_order": "antiferromagnetic", "kind_of_order_is_decided_in_this_method": false}, "notes_on_the_results": {"notes": ["In 10²¹ V/m², Vzz comes out as −0.04 (asymmetry 0.00) at Zr1. That isn't given as a value, since it changes much with the k-points.", "At Mg, a coarser mesh of k-points changes the gradient by 7%.", "At Zr2 and Pd, a coarser mesh of k-points may change the gradient by up to a quarter, or by 0.04 × 10²¹ V/m² where it is small.", "Where the asymmetry is near 1, Vzz's sign and axis say little.", "The remaining notes are on the crystal's structure and ground state.", "The magnetic order is undecided, since the lowest states are too close to rank with confidence. DFT often gives a metal weak moments that the real one lacks, so this one's may not be real."]}, "run_times": {"this_property": ["Our DFT code, r²SCAN single point with electric field gradients, 2 runs (16 atoms, spin-polarised): 30 s (324 k-points) and 70 s (726 k-points) on 16 vCPUs (AMD EPYC)."]}}